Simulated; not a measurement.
{"formula": "LiYF4", "space_group": "I4_1/a", "property": "the electronic and static permittivities, Born charges and optical vibrations at Γ", "method": {"name": "the dielectric response, starting from the crystal as relaxed in BLYP", "program": "our DFT code", "run_in": "BLYP", "as_run": ["Our DFT code calculated the response to a field and the vibrations at Γ by perturbation theory in BLYP, for the relaxed crystal."], "by_quantity": ["birefringence: BLYP, of the electrons alone, at long wavelengths; in size", "refractive index: BLYP, of the electrons alone, at long wavelengths"], "in_general": "Perturbation theory gives the electronic permittivity and, except in most magnets, the Born charges. Where it can't take the ground state's functional, another stands in. Harmonic vibrations give the ions' part. Against measurements, r²SCAN's electronic permittivity was typically 5% off (HSE06's 2%), at worst 31% high or 66% low, and the top frequency 3%. Across 120 crystals, r²SCAN's static permittivity was typically 4% off below 20, and 21% above. Our DFT code gives the electrons' response and force constants. A repeat uses VASP. Our own scripts take slopes where runs give only forces or Berry phases, impose symmetry and sum rules, find the modes, and apply Gonze and Lee's formulas."}, "notes": ["Our DFT code calculated the response to a field and the vibrations at Γ by perturbation theory in BLYP, for the relaxed crystal."], "values": {"electronic_permittivity": 2.29, "static_permittivity": 8.4, "refractive_index": 1.512, "birefringence": 0.031, "lowest_optical_vibration_at_Γ_in_cm⁻¹": 146, "highest_vibration_at_Γ_without_the_longitudinal_shift_in_cm⁻¹": 423, "highest_vibration_at_Γ_with_the_longitudinal_shift_in_cm⁻¹": 543}, "structure": {"origin_choice": 2, "cell": {"a": 5.26, "c": 10.912}, "sites": [["Li", "4a", 0, 0.25, 0.125], ["Y", "4b", 0, 0.25, 0.625], ["F", "16f", 0.1647, 0.0324, 0.7951]], "relaxed_in": "BLYP", "starting_structure": "a measured one from the Crystallography Open Database"}, "notes_on_the_results": {"notes": ["Electronic permittivity ε∞, with the ions held: 2.26 in the plane of a and b and 2.35 along c, with a mean of 2.29. Well below the gap and above the vibrations, the mean gives a refractive index of 1.512, and the birefringence is 0.031, with the higher index for a field along c.", "Born charges in e, as means over directions: Li +1.11, Y +3.54, F −1.16 (principal values −1.58, −1.16 and −0.75).", "Static permittivity, with the ions free and the cell held: 8.20 in the plane of a and b and 8.76 along c, with a mean of 8.39. Of the 6.10 that the ions add to the mean, 1.68 comes from the vibration at 146 cm⁻¹ (kinetic energy 88% F and 10% Y), 0.89 from that at 201 cm⁻¹ (83% F and 12% Y) and 0.85 from that at 304 cm⁻¹ (78% F and 21% Y). The polar vibrations' mean frequency, weighted by what each adds and taken over inverse squares, is 207 cm⁻¹.", "Optical vibrations at Γ, without the longitudinal shift, run from 146 to 423 cm⁻¹, and number 33. The lowest one's kinetic energy is 88% F and 10% Y, and the highest one's 100% F. With the field that a long polar wave brings, the highest frequency in any direction is 543 cm⁻¹, and that vibration's kinetic energy is 51% Li, 38% F and 10% Y."]}, "run_times": {"this_calculation": ["Our DFT code, BLYP DFPT Γ-point phonons, permittivity and Born charges with their ground state (12 atoms, 75 k-points): 21 s on 16 vCPUs (AMD EPYC)."]}}